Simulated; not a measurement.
{"formula": "Cr2MnAl", "space_group": "P4mm", "property": "band gap", "method": {"name": "HSE06, without phonons or spin–orbit coupling", "program": "dft", "known_error": "In our tests HSE06 closed several narrow gaps, of up to 0.3 eV, and an optical one of 0.75 eV. A zero can also be false where the real crystal has a lower symmetry."}, "notes": ["The remaining notes are on the crystal's structure and ground state.", "r²SCAN puts the magnetic metals Cr, Fe and Co too low in energy beside many of their compounds, so one that has been made can seem unstable, most of all where that element is among its competing phases.", "r²SCAN can give a metal moments that are too large, or that the real one lacks, and can choose the wrong order.", "r²SCAN's large moments on Cr made several metals' volumes over 5% too large in our tests."], "structure": {"cell": {"a": 3.036, "c": 5.8}, "sites": [["Cr", "1a", 0, 0, 0], ["Cr", "1b", 0.5, 0.5, 0.2381], ["Mn", "1a", 0, 0, 0.4871], ["Al", "1b", 0.5, 0.5, 0.7419]], "relaxed_in": "r²SCAN", "starting_structure": "a calculated one from the Alexandria database"}, "values": {"band_gap_eV": 0.0}, "ground_state": {"method": "r²SCAN", "program": "dft", "energy_above_hull_meV_per_atom": 72, "band_gap_eV": 0.0, "magnetic_order": "ferrimagnetic"}, "notes_on_the_results": {"notes": ["Neither spin has a gap at the Fermi level in HSE06."]}, "run_times": {"this_property": ["HSE06 single point with band energies (4 atoms, 405 k-points, bands at 10 k-points, spin-polarised): 2.5 min on 16 vCPUs (Intel Xeon).", "HSE06 single point (4 atoms, 405 k-points, spin-polarised): 43 s on 16 vCPUs (AMD EPYC).", "Together these used 51 vCPU-minutes."]}}